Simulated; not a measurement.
{"formula": "MoAs4", "space_group": "C2/c", "property": "electric field gradients and quadrupole couplings", "method": {"name": "r²SCAN", "program": "dft", "known_error": "In our tests on 74 crystals, 83 quadrupole couplings of various elements lay typically 10% from the measured ones, and within 25% four times in five, though small ones can be far off."}, "notes": ["The gradients are for atoms at rest. Vzz is the tensor's principal value of largest size. A coupling is the size of eQVzz/h, for the isotope's tabulated quadrupole moment Q (Stone, IAEA, INDC(NDS)-0833, 2021). A site's number counts its element's sites in the structure's order."], "caution": "Some of these results are doubtful; see the notes after them.", "values": {"sites": {"Mo": {"Vzz_1e21_V_per_m2": 8.34, "asymmetry": 0.35, "isotope": "95Mo", "quadrupole_coupling_size_MHz": 4.44, "highest_NQR_line_MHz": 1.3}, "As1": {"Vzz_1e21_V_per_m2": -11.4, "asymmetry": 0.31, "Vzz_axis": "at 59° to its shortest bond (to As)", "isotope": "75As", "quadrupole_coupling_size_MHz": 85.9, "highest_NQR_line_MHz": 43.6}, "As2": {"Vzz_1e21_V_per_m2": -16.7, "asymmetry": 0.89, "Vzz_axis": "at 82° to its shortest bond (to As)", "isotope": "75As", "quadrupole_coupling_size_MHz": 125, "highest_NQR_line_MHz": 70.5}}}, "structure": {"cell": {"a": 5.749, "b": 11.87, "c": 6.181, "beta": 110.25}, "sites": [["Mo", "4e", 0, 0.0559, 0.25], ["As", "8f", 0.2248, 0.2832, 0.8071], ["As", "8f", 0.2289, 0.4106, 0.3256]], "relaxed_in": "r²SCAN", "starting_structure": "a calculated one from the Alexandria database"}, "ground_state": {"method": "r²SCAN", "program": "dft", "energy_above_hull_meV_per_atom": 66, "magnetic_order": "none"}, "notes_on_the_results": {"notes": ["By Löwdin's projections, As1's p orbital along the axis of Vzz holds 1.20 electrons, and the two across it 1.03 each on average; As2's p orbital along the axis of Vzz holds 1.29 electrons, and the two across it 1.04 each on average. These counts move charge from anions to cations, so they compare only between sites with like neighbours, and to about 0.03 electron. In our tests such counts followed large changes of a gradient, but not always those of about 10%.", "At Mo, a coarser mesh of k-points may change the gradient by up to a quarter, or by 0.04 × 10²¹ V/m² where it is small.", "Where the asymmetry is near 1, Vzz's sign and axis say little."]}, "run_times": {"this_property": ["r²SCAN single point with electric field gradients, 2 runs (10 atoms): 22 s (1,080 k-points) and 33 s (2,112 k-points) on 16 vCPUs (AMD EPYC).", "r²SCAN single point (10 atoms, 525 k-points): 17 s on 16 vCPUs (AMD EPYC).", "Together these used 19 vCPU-minutes."]}}